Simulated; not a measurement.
{"formula": "YRhPd4", "space_group": "Cmmm", "property": "electric field gradients and quadrupole couplings", "method": {"name": "r²SCAN", "program": "our DFT code", "known_error": "In our tests on 74 crystals, 83 quadrupole couplings of various elements lay typically 10% from the measured ones, and within 25% four times in five, though small ones can be far off."}, "notes": ["The gradients are for atoms at rest. Vzz is the tensor's principal value of largest size. A coupling is the size of eQVzz/h, for the isotope's tabulated quadrupole moment Q (Stone, IAEA, INDC(NDS)-0833, 2021). A site's number counts its element's sites in the structure's order."], "caution": "Some of these results are doubtful; see the notes after them.", "structure": {"cell": {"a": 5.257, "b": 8.996, "c": 4.427}, "sites": [["Y", "2a", 0, 0, 0], ["Pd", "4f", 0.25, 0.25, 0.5], ["Pd", "4i", 0, 0.3377, 0], ["Rh", "2c", 0.5, 0, 0.5]], "relaxed_in": "r²SCAN", "starting_structure": "a guess, made by putting other elements into a known structure and scaling its cell"}, "values": {"sites": {"Y": {"Vzz_1e21_V_per_m2": 8.1, "asymmetry": 0.19}, "Pd1": {"Vzz_1e21_V_per_m2": 5.33, "asymmetry": 0.13, "Vzz_axis": "at 41° to its shortest bond (to Rh)", "isotope": "105Pd", "quadrupole_coupling_size_MHz": 85.1, "highest_NQR_line_MHz": 25.4}, "Pd2": {"Vzz_1e21_V_per_m2": 2.56, "asymmetry": 0.87, "Vzz_axis": "along b (towards a neighbouring Pd)", "isotope": "105Pd", "quadrupole_coupling_size_MHz": 40.8, "highest_NQR_line_MHz": 11.0}, "Rh": {"Vzz_1e21_V_per_m2": 2.6, "asymmetry": 0.38}}}, "ground_state": {"method": "r²SCAN", "program": "our DFT code", "energy_above_hull_meV_per_atom": 130, "magnetic_order": "none"}, "notes_on_the_results": {"notes": ["By Löwdin's projections, Pd1's d orbitals hold 9.27 electrons, and dxy + dx²−y² − (dxz + dyz)/2 − dz² is −0.02, with z along the axis of Vzz; Pd2's d orbitals hold 9.31 electrons, and dxy + dx²−y² − (dxz + dyz)/2 − dz² is −0.02, with z along the axis of Vzz. These counts move charge from anions to cations, so they compare only between sites with like neighbours, and to about 0.03 electron. A positive imbalance makes Vzz more positive, but uneven p orbitals, which aren't counted, often outweigh it.", "The gradient at Pd1 and Pd2 is what is left of large parts that cancel. In our repeats of gradients over 0.3 × 10²¹ V/m² that passed our other checks, our DFT code's and VASP's sizes differed by over a quarter at 3 of 36 sites of Pd and 12 of 55 of Pt.", "At Y and Rh, a coarser mesh of k-points may change the gradient by up to a quarter, or by 0.04 × 10²¹ V/m² where it is small.", "Where the asymmetry is near 1, Vzz's sign and axis say little."]}, "run_times": {"this_property": ["Our DFT code, r²SCAN single point with electric field gradients (6 atoms, 4,032 k-points): 32 s on 16 vCPUs (Intel Xeon).", "Our DFT code, r²SCAN single point with electric field gradients (6 atoms, 1,728 k-points): 58 s on 4 vCPUs (AMD EPYC).", "Our DFT code, r²SCAN single point (6 atoms, 864 k-points): 46 s on 4 vCPUs (AMD EPYC).", "Together these used 15 vCPU-minutes."]}}